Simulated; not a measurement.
{"formula": "RaEuTe2", "space_group": "R-3m", "property": "band gap", "method": {"name": "HSE06, without phonons or spin–orbit coupling", "program": "our DFT code", "known_error": "In our tests on three rock-salt chalcogenides of divalent europium, HSE06's gap was 1 to 1.5 eV narrower than the measured one, and we have no test on its other compounds."}, "notes": ["The least direct gap is taken within one spin.", "With divalent europium this gap depends on the code: VASP's is usually about 0.3 eV narrower than our DFT code's.", "Spin–orbit coupling, which is left out, may narrow this gap.", "In our tests on 257 tellurides, it took 0.2 eV off the gap in the median, and up to 0.6.", "HSE06 with spin–orbit coupling isn't set up here for magnets.", "Coordinates of k are in the reciprocal axes of the conventional cell.", "The remaining notes are on the crystal's structure and ground state.", "Nearly all the compounds of Ra from which the hull is built are copies of like elements' compounds, so a missing competing phase is likelier than usual.", "r²SCAN can make the volume of a compound of divalent Eu 5% too small."], "caution": "The crystal's structure or ground state is in some doubt; see the notes after the results.", "values": {"band_gap_eV": 1.46, "gap_type": "indirect", "valence_top_at": "Γ", "conduction_bottom_at": "zone-boundary point k = (0, 0.5, 1)", "least_direct_gap_eV": 1.72, "least_direct_gap_at": "zone-boundary point k = (0, 0.5, 1)", "band_gap_with_spin_orbit_eV": null}, "structure": {"cell": {"a": 4.838, "c": 23.968}, "sites": [["Ra", "3a", 0, 0, 0], ["Eu", "3b", 0, 0, 0.5], ["Te", "6c", 0, 0, 0.2414]], "relaxed_in": "r²SCAN+rVV10", "starting_structure": "a guess, made by putting other elements into another crystal's structure, with its cell estimated from like compounds, by learned potentials and a fit to DFT's volumes"}, "ground_state": {"method": "r²SCAN+rVV10", "program": "our DFT code", "energy_above_hull_meV_per_atom": 30, "band_gap_eV": 0.0, "band_gap_with_spin_orbit_eV": 0.0, "magnetic_order": "ferromagnetic", "kind_of_order_is_decided_in_this_method": false}, "notes_on_the_results": {"notes": ["Both edges belong to the majority spin.", "The structure was relaxed as a metal's, since r²SCAN+rVV10 leaves it no gap.", "The remaining notes are on the crystal's structure and ground state.", "The crystal's relaxation moved far from the starting structure.", "The magnetic order is undecided, since the lowest states are too close to rank with confidence.", "r²SCAN puts europium's filled 4f states too high, which often closes a gap, and then makes its magnetic order unreliable. In that functional the crystal's electrons nearly fill whole bands, so the real one may well be a semiconductor.", "r²SCAN+rVV10 can choose the wrong magnetic order in a metal."]}, "run_times": {"this_property": ["Our DFT code, HSE06 single point with band energies (4 atoms, 108 k-points, bands at 2 k-points, spin-polarised): 21 s on 16 vCPUs (AMD EPYC)."]}}